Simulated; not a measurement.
{"formula": "Sc2TeO6", "space_group": "P321", "property": "Bader charges", "method": {"name": "r²SCAN, with Bader's analysis of the density", "program": "our DFT code", "known_error": "In our tests on over 100 crystals, our DFT code's and VASP's mean charges of an element differed by 0.01 e in the median, and by about 0.3 e at most, in perchlorates, where our DFT code's match a calculation with all the electrons."}, "notes": ["A Bader charge is not an oxidation state: in a salt it's usually smaller, and in an alloy it also counts how the atoms share the space.", "Our own script averages the atoms' charges, and gives any maximum of the density on a bond between two like atoms of a non-metal or metalloid to those atoms.", "The values leave out spin–orbit coupling.", "The remaining notes are on the crystal's structure and ground state.", "The gap in r²SCAN is typically 20 to 30% too narrow, by our tests."], "structure": {"cell": {"a": 8.762, "c": 4.81}, "sites": [["Sc", "3e", 0.3709, 0, 0], ["Sc", "3f", 0.7065, 0, 0.5], ["Te", "1a", 0, 0, 0], ["Te", "2d", "1/3", "2/3", 0.4973], ["O", "6g", 0.0903, 0.2098, 0.2192], ["O", "6g", 0.1244, 0.5806, 0.2735], ["O", "6g", 0.2226, 0.4562, 0.7206]], "relaxed_in": "r²SCAN", "starting_structure": "a calculated one from the Materials Project"}, "values": {"mean_charges_e": {"Sc": 2.17, "Te": 3.48, "O": -1.3}, "mean_basin_volumes_Å3": {"Sc": 8.6, "Te": 8.2, "O": 13.5}}, "ground_state": {"method": "r²SCAN", "program": "our DFT code", "energy_above_hull_meV_per_atom": 0, "magnetic_order": "none"}, "run_times": {"this_property": ["Our DFT code, r²SCAN single point with Bader charges (27 atoms, 180 k-points): 15 s on 16 vCPUs (AMD EPYC)."]}}